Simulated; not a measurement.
{"formula": "Ru(HF2)F3", "space_group": "C2/c", "property": "a calculation that gave no result", "of": {"calculation": "magnetocrystalline anisotropy", "settings": {"functional": "r2SCAN", "self-consistent": false}}, "method": {"name": "magnetocrystalline anisotropy, for the crystal as relaxed in r²SCAN+rVV10", "program": "dft"}, "notes": ["The remaining notes are on the crystal's structure and ground state.", "Without a U, the gap in r²SCAN+rVV10 of a compound with moments on an open d shell can be several times too narrow.", "r²SCAN+rVV10 can choose the wrong magnetic order, or give one to a crystal that really has none."], "caution": "The crystal's structure or ground state is in some doubt; see the notes after the results.", "structure": {"cell": {"a": 9.107, "b": 5.659, "c": 7.218, "beta": 118.06}, "sites": [["Ru", "4a", 0, 0, 0], ["H", "4e", 0, 0.3307, 0.25], ["F", "4e", 0, 0.8533, 0.25], ["F", "8f", 0.0544, 0.3136, 0.4273], ["F", "8f", 0.2223, 0.0685, 0.1568]], "relaxed_in": "r²SCAN+rVV10", "starting_structure": "a calculated one from the Alexandria database"}, "ground_state": {"method": "r²SCAN+rVV10", "program": "dft", "energy_above_hull_meV_per_atom": 17, "magnetic_order": "antiferromagnetic"}, "notes_on_the_results": {"notes": ["The anisotropy is not settled, since second variation couldn't be solved, and self-consistent runs alone aren't made for an order of so low a symmetry. The finest k-mesh has 36 points, with a smearing of 0.05 eV.", "The remaining notes are on the crystal's structure and ground state.", "The ground state leaves out spin–orbit coupling, which is strong on Ru, and can change or remove the moments, and with them the order and any gap."]}, "run_times": {"this_calculation": ["r²SCAN single point with force-theorem magnetic anisotropy, stopped by an error (28 atoms, 36 k-points, spin-polarised): 56 s on 16 vCPUs (Intel Xeon).", "r²SCAN single point (28 atoms, 36 k-points, spin-polarised): 21 s on 16 vCPUs (Intel Xeon).", "pymatgen, Ewald sums of magnetic dipoles: 1 s on 4 vCPUs (AMD EPYC).", "Together these used 21 vCPU-minutes."]}}